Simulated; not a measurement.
{"formula": "Mg2Ir5SnB2", "space_group": "P4/mbm", "property": "relaxed structure and formation energy", "method": {"name": "r²SCAN", "program": "our DFT code", "known_error": "On alloys and other crystals with few anions or none in our tests, it missed measured formation enthalpies by 0.05 eV per atom and volumes by 1.5% on average. Its competing phases and elements may have used any of our builds. Put on one zero, their energies agreed within 0.13 meV per atom in nine of ten, but about one magnetic run in fifty ended in another state."}, "notes": ["A learned potential took the relaxation's first steps, and DFT finished it. No distortion of lower symmetry was looked for, except any that an order of spins or orbitals brings, so the crystal may be unstable against one.", "The values with spin–orbit coupling rest on a further run, with no atom moved. All the others leave it out. In our tests on six compounds, our DFT code and VASP differed by 0.01 eV per atom on average in the coupling's effect on the formation energy.", "The hull is built from a list of measured and predicted phases of these elements, in the same method. Most of those were relaxed by a learned potential and then loosely by DFT, which in a few left the potential's cell as it was.", "In our tests the cohesive energies of 22 transition metals missed by 0.4 eV per atom on average, and a compound carries its elements' errors in proportion.", "The states at the Fermi level are averaged over about 0.1 eV.", "A label such as Ir1 counts that element's sites, in the structure's order.", "Our list of phases has no other structure of this formula, so none was compared.", "r²SCAN puts grey tin, the reference for Sn, about 0.1 eV per atom too far below white tin, the metal (against the real difference in Mehl et al., arXiv:2010.07168). So a metal's formation energy can be about 0.1 eV too high for each Sn atom, as our fit to measured intermetallics also finds, with a wide scatter. That changes its energy above the hull only where elemental Sn is a competing phase."], "structure": {"cell": {"a": 9.607, "c": 2.972}, "sites": [["Mg", "4g", 0.1764, 0.6764, 0], ["Ir", "2c", 0, 0.5, 0.5], ["Ir", "8j", 0.0723, 0.2224, 0.5], ["Sn", "2a", 0, 0, 0], ["B", "4g", 0.3779, 0.8779, 0]], "relaxed_in": "r²SCAN", "before_relaxation": {"source": "a calculated one from the Alexandria database", "space_group": "P4/mbm", "cell": {"a": 9.709, "c": 2.983}, "sites": [["Mg", "4g", 0.1762, 0.6762, 0], ["Ir", "2c", 0, 0.5, 0.5], ["Ir", "8j", 0.0729, 0.2223, 0.5], ["Sn", "2a", 0, 0, 0], ["B", "4g", 0.3783, 0.8783, 0]]}}, "values": {"formation_energy_eV_per_atom": -0.48, "energy_above_hull_meV_per_atom": 0, "cohesive_energy_eV_per_atom": 5.95, "band_gap_eV": 0.0, "states_at_fermi_level_per_eV_per_atom": 0.13, "unenhanced_sommerfeld_coefficient_mJ_per_K2_per_mol_of_atoms": 0.3, "density_g_per_cm3": 13.92, "volume_Å3_per_atom": 13.72, "magnetic_order": "none", "formation_energy_with_spin_orbit_eV_per_atom": -0.455, "band_gap_with_spin_orbit_eV": 0.0, "states_at_fermi_level_with_spin_orbit_per_eV_per_atom": 0.13, "dimensions_of_bonding": 3, "is_polar": false, "nearest_neighbours_Å": {"Ir–B": 2.16, "Ir–Sn": 2.69, "Mg–B": 2.74}, "neighbours": {"Mg": "3 B (1 at 2.74 and 2 at 2.91 Å), 10 Ir (2 at 2.82, 4 at 2.87 and 4 at 2.98 Å) and 2 Mg at 2.97 Å", "Ir1": "4 B at 2.23 Å, 6 Ir (4 at 2.76 and 2 at 2.97 Å) and 4 Mg at 2.82 Å", "Ir2": "2 B at 2.16 Å (87° apart), 2 Sn at 2.69 Å, 4 Ir (1 at 2.76, 1 at 2.79 and 2 at 2.97 Å) and 4 Mg (2 at 2.87 and 2 at 2.98 Å)", "Sn": "8 Ir at 2.69 Å and 2 Sn at 2.97 Å", "B": "6 Ir (4 at 2.16 and 2 at 2.23 Å) and 3 Mg (1 at 2.74 and 2 at 2.91 Å)"}, "shortest_distances_of_other_pairs_Å": {"Mg–Sn": 3.54}, "lowest_mixture_of_other_formulas": [{"formula": "Mg6Ir11B6", "space_group": "Pmmm", "share_of_atoms": 0.767, "formation_energy_eV_per_atom": -0.522, "structure_is_by_analogy": true}, {"formula": "IrSn", "space_group": "P6_3/mmc", "share_of_atoms": 0.2, "formation_energy_eV_per_atom": -0.253, "structure_is_from": "the Materials Project"}, {"formula": "Ir", "share_of_atoms": 0.033}], "energy_above_that_mixture_meV_per_atom": -29}, "notes_on_the_results": {"notes": ["The formation energy is relative to hcp Mg, fcc Ir, grey Sn and α-rhombohedral B.", "The relaxed crystal is itself among the listed phases, one from OQMD.", "No lower state came from starting with parallel spins.", "Its electrons could fill whole bands, but these overlap the next by at least 1.71 eV."]}, "run_times": {"relaxation_and_ground_state": ["The learned potential PET-MAD, first guess at the structure, which DFT may not use (20 atoms): 16 s on 4 vCPUs (Intel Xeon).", "Our DFT code, r²SCAN single point, 4 runs (20 atoms): from 16 s (112 k-points, light settings) to 41 s (112 k-points, spin-polarised, light settings) on 4 vCPUs (Intel Xeon), summing to 2.1 min.", "Our DFT code, r²SCAN single point (20 atoms, 324 k-points): 8 s on 16 vCPUs (AMD EPYC).", "Our DFT code, r²SCAN relaxation (20 atoms, 144 k-points, 5 steps): 18 s on 16 vCPUs (Intel Xeon).", "Our DFT code, r²SCAN single point with band energies (20 atoms, 144 k-points, bands at 114 k-points): 14 s on 16 vCPUs (AMD EPYC).", "Our DFT code, r²SCAN single point with density of states (20 atoms, 90 k-points, 720-point k-mesh for the density of states): 11 s on 16 vCPUs (AMD EPYC).", "Our DFT code, r²SCAN+SOC single point with density of states (20 atoms, 90 k-points, 720-point k-mesh for the density of states): 96 s on 16 vCPUs (Intel Xeon).", "Together these used 49 vCPU-minutes."]}}